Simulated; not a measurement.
{"formula": "CaLa2Au", "space_group": "P4mm", "property": "Mössbauer parameters", "of": {"nucleus": "197Au"}, "method": {"name": "r²SCAN", "program": "dft", "known_error": "Those of linear gold(I) were 11 to 38% too small, and those of square-planar gold(III) up to 1.9 mm/s off, most of all where the measured one is near zero. These runs use the DFT code's usual PAW data, as the ground state did."}, "notes": ["The hyperfine field rests on the calculated magnetic order, leaves out its orbital and dipolar parts, which can be as large, and isn't given as a value. It has hardly been tested at this nucleus, and may be several times off.", "Spin–orbit coupling is left out, which can move the gradients at and beside Au. In our tests it moved some heavy elements' by next to nothing, and Bi's in Bi₂Se₃ by over half.", "The gradients are those of the magnetic state, whose order, uneven filling of the orbitals or slight distortion can give a site a gradient or an asymmetry that the structure's symmetry forbids.", "The line was fitted to shifts from −1.47 to +2.45 mm/s, so one outside that range may be further off.", "The remaining notes are on the crystal's structure and ground state.", "r²SCAN can give a metal moments that are too large, or that the real one lacks, and can choose the wrong order."], "caution": "The crystal's structure or ground state is in some doubt; see the notes after the results.", "values": {"sites": {"Au": {"isomer_shift_mm_per_s": null, "quadrupole_splitting_mm_per_s": -0.95, "Vzz_1e21_V_per_m2": -8.92, "asymmetry": 0, "Vzz_axis": "at 62° to its shortest bond (to Ca)", "contact_hyperfine_field_T": null}}}, "structure": {"cell": {"a": 3.738, "c": 9.264}, "sites": [["Ca", "1a", 0, 0, 0], ["La", "1a", 0, 0, 0.3859], ["La", "1b", 0.5, 0.5, 0.6727], ["Au", "1b", 0.5, 0.5, 0.1892]], "relaxed_in": "r²SCAN", "starting_structure": "a calculated one from the Alexandria database"}, "ground_state": {"method": "r²SCAN", "program": "dft", "energy_above_hull_meV_per_atom": 77, "magnetic_order": "antiferromagnetic"}, "notes_on_the_results": {"notes": ["The parameters are for atoms at rest. Velocities are for the γ ray of 77.3 keV. The splitting has the sign of eQVzz, for the ground level's tabulated quadrupole moment Q of +547 mb (Stone, IAEA, INDC(NDS)-0833, 2021).", "At Au the isomer shift comes out as +6.81 mm/s.", "At Au the calculation gives a contact hyperfine field of size 21.2 T.", "The isomer shift is against a source in Pt, from the density at the nucleus by a straight line that is fitted to the measured shifts of 12 sites. It misses those by nearly a fifth of their range, so the shift isn't given as a value.", "The remaining notes are on the crystal's structure and ground state.", "In its magnetic order, a distortion strains the crystal by up to 0.3% and shifts atoms by up to 0.02 Å, which is averaged out in the structure that is given."]}, "run_times": {"this_property": ["r²SCAN single point with electric field gradients (8 atoms, 1,512 k-points, spin-polarised): 5.1 min on 16 vCPUs (Intel Xeon).", "r²SCAN single point with electric field gradients on a coarser k-mesh as a check (8 atoms, 720 k-points, spin-polarised): 3.2 min on 16 vCPUs (Intel Xeon).", "Together these used 2.2 vCPU-hours."]}}